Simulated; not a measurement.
{"formula": "Zn12Sn", "space_group": "I4/mmm", "property": "orbital make-up of the electronic states", "method": {"name": "r²SCAN, with Löwdin's projections of the states", "program": "our DFT code", "known_error": "In our tests on 61 crystals, our DFT code and VASP agreed within 0.05 eV on a centre and 1 point on a share nine times in ten, but another choice of orbitals often changes a share by 10 to 60% of itself, and typically moves a centre by 0.1 eV, or by 0.3 for an early metal's d and 0.7 for a metal's p."}, "notes": ["Our DFT code projects the states on free atoms' orbitals, made orthogonal by Löwdin's method, and our own script averages over energy, so counts and shares are approximate.", "A shell's centre is the mean energy of the middle 80% of its filled states, over all its element's atoms, and its marks are the means around their 10% and 90% points. Its count includes its share of the bonds, so a formally empty shell has one too.", "In our tests against measurement (in arXiv:1505.05245 and arXiv:2007.11150), r²SCAN put the d states of Zn and Cd 1.6 to 3.2 eV too high.", "Energies are from the Fermi level, and states are counted down to −17 eV. A shell may have gaps between its marks, so its centre is a mean and needn't be a level. Weight in a distant band can pull a mark far out, and the centre too.", "Densities of states are of both spins, and are converged to about 5%, except beside narrow peaks and in dips. Those at the Fermi level are averaged over about 0.1 eV, so beside a steep edge they take in its tail.", "These states are calculated without spin–orbit coupling, which would split Sn 5p.", "The remaining notes are on the crystal's structure and ground state.", "r²SCAN puts grey tin, the reference for Sn, about 0.1 eV per atom too far below white tin, the metal (against the real difference in Mehl et al., arXiv:2010.07168). So a metal's formation energy can be about 0.1 eV too high for each Sn atom, as our fit to measured intermetallics also finds, with a wide scatter. That changes its energy above the hull only where elemental Sn is a competing phase."], "caution": "Some of these results are doubtful; see the notes after them.", "values": {"filled_shells": {"Zn 3d": {"electrons_per_atom": 10.0, "centre_eV": -7.92, "lower_mark_eV": -8.6, "upper_mark_eV": -7.3}, "Sn 5s": {"electrons_per_atom": 2.0, "centre_eV": -7.0, "lower_mark_eV": -9.8, "upper_mark_eV": -2.5}, "Sn 5p": {"electrons_per_atom": 3.3, "centre_eV": -3.74, "lower_mark_eV": -7.9, "upper_mark_eV": -1.2}}, "states_at_the_fermi_level_per_eV_per_atom": 0.27, "mean_states_per_eV_per_atom_in_ranges_from_the_fermi_level": {"−1.5 to 0 eV": 0.29, "−0.3 to 0 eV": 0.28, "0 to 0.3 eV": 0.27, "0 to 1.5 eV": 0.27}, "shares_at_the_fermi_level_percent": {"Sn 5p": 6, "Zn 3d": 2, "Sn 5s": 1, "the rest": 92}, "states_at_the_fermi_level_per_eV_per_atom_of_its_element": {"Zn 3d": 0.006, "Sn 5s": 0.023, "Sn 5p": 0.2}}, "structure": {"cell": {"a": 8.889, "c": 5.141}, "sites": [["Zn", "8f", 0.25, 0.25, 0.25], ["Zn", "8i", 0.3542, 0, 0], ["Zn", "8j", 0.2751, 0.5, 0], ["Sn", "2a", 0, 0, 0]], "relaxed_in": "r²SCAN", "starting_structure": "a calculated one from the Alexandria database"}, "ground_state": {"method": "r²SCAN", "program": "our DFT code", "energy_above_hull_meV_per_atom": 79, "magnetic_order": "none"}, "notes_on_the_results": {"notes": ["Within 1.5 eV of the Fermi level the density of states, per eV and atom and averaged over about 0.1 eV, is highest (0.33) at −0.35 eV. Within 1.5 eV of the Fermi level it is lowest (0.21) at +0.60 eV.", "The rest of the states lies in shells that aren't named, such as most elements' outer s, or in no orbital, as between the atoms. At the Fermi level it is so large that the named shells are a poor description. Most metals' empty p shells aren't projected on, so their neighbours' counts and shares take in part of that weight."]}, "run_times": {"this_property": ["Our DFT code, r²SCAN single point with density of states (13 atoms, 8×8×8 k-mesh, 15×15×15 k-mesh for the density of states): 27 s on 16 vCPUs (AMD EPYC)."]}}